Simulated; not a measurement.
{"step": "Co(tmeda)* → Co(CH3N(CH2)CH2CH2N(CH3)CH3)* + H*", "abbreviations": {"tmeda": "tetramethylethylenediamine, C6H16N2"}, "face": "CoSi₂(111)", "about": "Part of a network of reactions for the thermal atomic layer deposition of CoSi2 on itself. The slab was cut from the crystal at rev-vdW-DF2's lattice (a = 5.349 Å), and is 10.7 Å thick, with its lowest 50% of atoms held and Si outermost. In rev-vdW-DF2 it had the lowest surface energy of 18 endings of 9 low-index faces that aren't polar, each in its smallest cell, at chemical potentials midway between those of the film's equilibria with its two neighbouring solids. In rev-vdW-DF2's tests of this slab with Cl, CO and an adatom, a finer k-mesh than the energies' moved an energy of adsorption by up to 0.02 eV (1.6%), a wider cell (where the site was the same) by 0.01 eV (1.2%), and more held layers by 0.09 eV (7.5%), where the percentages are of those energies' mean size.", "method": "Plane-wave PAW DFT in our DFT code. rev-vdW-DF2 made the structures and vibrations, from starts that learned potentials proposed, and r²SCAN+rVV10, optB88-vdW and RPBE are single points on those structures. optB88-vdW is close kin to rev-vdW-DF2, so their agreement shows little, and RPBE has no dispersion, so it binds large fragments too weakly. A star marks what is adsorbed. Each fragment is alone in its cell on a clean face, where a film that grows is crowded and rough. Energies are electronic, with no zero-point energy unless they say so. The slab is Co36Si72, with its lowest 54 atoms held, in a cell of 1.12 nm² by 27.5 Å, with a dipole correction. Its k-mesh is 2×2 shifted for structures and 3×3 shifted for energies, which are extrapolated from a Gaussian smearing of 0.2 eV. Each energy had a search for lower electronic states. rev-vdW-DF2's also tested for a magnet, and the other methods have spin only where it found one. Wavenumbers are with the slab held still, so by the reduced mass the stretch of a bond to one of its atoms is too low, by up to about half where that atom is much the lighter. Reactants and products are each at their lowest found, and apart, from runs that aren't among those timed here. Atoms count as bonded within 1.22 times the sum of their covalent radii plus 0.1 Å, and hollows of different stacking aren't told apart.", "search": "The learned potential PET-MAD began 18 scans and 40 guesses with the bonds half made, and refined the lowest, which it also tried at 24 other places. Another learned potential climbed from 32 copies of the lowest tops. DFT tried 3 of the lowest paths, and a lower one may exist. Moves between sites and conformers are taken to be faster than the step. One calculator jumped between all these structures, which is the likely cause of any warning on its trajectory's energy.", "known_errors": ["Against 15 barriers of small molecules on Ru, Rh, Ir and NiAl, derived from measurements (three are those of functionals that match molecular beams, one of them RPBE), the mean absolute error was 0.41 eV (46% of the mean size) in rev-vdW-DF2, 0.50 (55%) in r²SCAN+rVV10, 0.35 (39%) in optB88-vdW and 0.16 (18%) in RPBE. On average rev-vdW-DF2 put the 7 from the gas 0.56 eV (77%) too low, the 5 splittings on the surface 0.29 eV (31%) too low and the 3 recombinations 0.28 eV (22%) too high. In rev-vdW-DF2, 29 differences between them of over 0.2 eV (0.87 on average) were 58% off, and 86% had the right sign. So rev-vdW-DF2 missed our pass mark (0.2 eV and 25%, with differences under 50% off and 85% right in sign). RPBE met it. Trends between faces are barely tested. No measured case had a halogen, a precursor or a large ligand, or was on Mo or a silicide.", "In all 26 whole reactions that were checked against tabulated enthalpies (of metal halides, carbonyls and RuO₄), all four methods put the way from the gaseous precursor to the film too far uphill, by a mean 1.6 to 1.9 eV a molecule (47% to 57% of the mean size). Their spread doesn't show this error, and how it's shared among the steps is unknown.", "A random 162 steps were searched again on PET-MAD alone, about three times as hard and from another seed. In rev-vdW-DF2 its top was over 0.1 eV lower (about 14% of a typical barrier) in 24, and that much higher in 11. Only 10 of the lower ones were converged saddles that lead to the products, and those were at most 0.5 eV lower.", "As a test of the program alone, VASP made r²SCAN+rVV10 single points on the same structures for 1099 steps of smaller fragments without spin. Its barriers differed from our DFT code's by a mean 0.004 eV (0.6% of their mean size), and by at most 0.03."], "outcome": "The top is a saddle that was converged on DFT's forces, with a negative curvature along its mode. DFT relaxations from its two sides gave the structures before and after it. Those could stop at 0.05 eV/Å, so either may be a shelf and no true minimum.", "top_above_the_reactants_eV": {"rev-vdW-DF2": 1.2, "r²SCAN+rVV10": 1.16, "optB88-vdW": 1.27, "RPBE": 1.09, "range": "0.18 eV, 15% of their mean size (0.11 eV without RPBE)"}, "reaction_energy_eV": {"rev-vdW-DF2": 0.1, "r²SCAN+rVV10": -0.01, "optB88-vdW": 0.2, "RPBE": 0.2, "range": "0.21 eV, 165% of their mean size (0.21 eV without RPBE)", "signs": "too near zero to tell"}, "rates": {"about": "By transition-state theory, at kT/h over the highest in free energy of the top and the two sides, with no tunnelling, diffusion or count of equivalent paths. Where two fragments meet, a constant is per site, and is to be multiplied by both coverages. The adsorbate's atoms vibrate harmonically on a rigid slab, with imaginary modes and those under 50 cm⁻¹ raised to that, which understates the entropy of what is loosely bound.", "°C": [200, 300, 400], "forward": {"rev-vdW-DF2_zero_point_change_to_the_top_eV": -0.21, "rev-vdW-DF2_prefactor_over_the_top_at_300_°C_per_s": "1.9e+13", "log10_rate_constant_per_s": {"rev-vdW-DF2": [2.7, 4.6, 6.0], "r²SCAN+rVV10": [3.1, 4.9, 6.3], "optB88-vdW": [1.9, 4.0, 5.5], "RPBE": [3.8, 5.6, 6.8], "range": [1.9, 1.6, 1.3], "range_without_RPBE": [1.2, 0.9, 0.8]}}, "backward": {"rev-vdW-DF2_zero_point_change_to_the_top_eV": -0.09, "rev-vdW-DF2_prefactor_over_the_top_at_300_°C_per_s": "4.2e+13", "log10_rate_constant_per_s": {"rev-vdW-DF2": [2.7, 4.7, 6.1], "r²SCAN+rVV10": [2.0, 4.1, 5.6], "optB88-vdW": [3.0, 4.9, 6.3], "RPBE": [5.0, 6.5, 7.7], "range": [3.0, 2.4, 2.1], "range_without_RPBE": [1.0, 0.8, 0.7]}}}, "in_rev-vdW-DF2": {"apart": {"Co(tmeda)*": "Co to 3 Co and 4 Si; N to 1 Si", "Co(CH3N(CH2)CH2CH2N(CH3)CH3)*": "Co to 3 Co and 4 Si; N to 1 Si", "H*": "H to 1 Co and 1 Si"}, "along_the_path": {"before": {"eV_against_the_top_on_the_structures_mesh": -1.01, "parting_C7–H10_Å": 1.11, "bonded": "Co to 3 Co and 4 Si"}, "top": {"eV_against_the_top_on_the_structures_mesh": 0.0, "parting_C7–H10_Å": 1.7, "bonded": "Co to 3 Co and 4 Si; H to 1 Co and 1 Si"}, "after": {"eV_against_the_top_on_the_structures_mesh": -0.99, "parting_C7–H10_Å": 2.67, "bonded": "Co to 3 Co and 4 Si; C to 1 Si; H to 1 Co and 1 Si"}}, "at_the_top": {"bonds_to_the_slab_Å": {"Co1–Si(s)": [2.29, 2.3, 2.3, 2.3], "Co1–Co(s)": [2.6, 2.62, 2.63], "H10–Co(s)": [1.73], "H10–Si(s)": [1.81]}, "own_bonds_Å": {"C2–N6": 1.46, "N6–C7": 1.35, "N6–C11": 1.47, "C11–C14": 1.53, "Co1–N17": 2.1, "C14–N17": 1.49, "N17–C18": 1.49, "N17–C22": 1.48}, "bader_charge_e": 0.08, "bader_charges_e": {"Co1": -0.05, "C2": 0.33, "N6": -1.08, "C7": 0.44, "C11": 0.31, "C14": 0.3, "N17": -0.92, "C18": 0.29, "C22": 0.29}, "work_function_eV": {"clean": 5.15, "with_it": 3.09}, "d_band_centre_of_the_bonded_atoms_when_clean_eV": -1.26, "largest_move_of_a_slab_atom_Å": 0.15, "wavenumbers_cm-1": "567i 53 63 74 111 130 147 165 171 175 189 205 230 248 256 294 301 324 336 368 454 455 500 515 555 766 793 821 871 896 959 998 1015 1043 1058 1081 1088 1106 1143 1154 1158 1216 1225 1265 1292 1314 1349 1383 1388 1399 1406 1417 1421 1429 1429 1434 1439 1448 1452 1498 2820 2865 2871 2880 2903 2976 2992 3001 3004 3012 3018 3041 3044 3048 3131", "structure_Å": "Co1 0.00 0.00 0.75; C2 4.02 -3.08 3.60; H3 3.49 -3.40 4.51; H4 5.10 -3.05 3.80; H5 3.84 -3.81 2.79; N6 3.57 -1.76 3.19; C7 4.43 -0.97 2.53; H8 4.09 0.02 2.20; H9 5.48 -1.07 2.80; H10 4.91 -1.35 0.94; C11 2.12 -1.63 3.00; H12 1.86 -1.87 1.95; H13 1.64 -2.38 3.65; C14 1.60 -0.23 3.33; H15 1.63 -0.07 4.42; H16 2.24 0.53 2.86; N17 0.22 0.04 2.84; C18 -0.13 1.41 3.30; H19 -1.16 1.64 3.00; H20 -0.04 1.48 4.40; H21 0.54 2.14 2.83; C22 -0.74 -0.91 3.45; H23 -1.75 -0.64 3.13; H24 -0.68 -0.87 4.56; H25 -0.54 -1.93 3.10; Si(s) 0.00 0.02 -1.54; Co(s) 1.88 -1.09 -0.73; Co(s) -0.01 2.20 -0.67; Co(s) -1.89 -1.07 -0.67; Si(s) -0.02 -2.20 0.07; Si(s) -1.91 1.12 0.13; Si(s) 1.89 1.11 0.06; Co(s) 5.66 -1.06 -0.59; Si(s) 3.73 -2.19 -0.13"}}, "run_times": ["a search for a fragment's poses with the learned potential PET-MAD (133 atoms): 1,044 s on 16 vCPUs (AMD EPYC).", "a search for a step's saddles with the learned potential PET-MAD (133 atoms): 1,931 s on 16 vCPUs (AMD EPYC).", "rev-vdW-DF2 search for a saddle and its ends in our DFT code, with the learned potential PET-MAD choosing the steps, 2 runs (133 atoms): 545 to 955 s each on 16 vCPUs (AMD EPYC).", "rev-vdW-DF2 relaxation of a slab in our DFT code (108 atoms): 32 s on 16 vCPUs (AMD EPYC).", "rev-vdW-DF2 single point on a slab in our DFT code, with a search for lower electronic states, 3 runs (108 to 133 atoms): 19 to 2,900 s each on 16 vCPUs (AMD EPYC, Intel Xeon).", "r²SCAN+rVV10 single point on a slab in our DFT code, with a search for lower electronic states, 2 runs (108 to 133 atoms): 115 to 203 s each on 16 vCPUs (AMD EPYC).", "optB88-vdW single point on a slab in our DFT code, with a search for lower electronic states, 2 runs (108 to 133 atoms): 45 to 88 s each on 16 vCPUs (AMD EPYC, Intel Xeon).", "RPBE single point on a slab in our DFT code, with a search for lower electronic states, 2 runs (108 to 133 atoms): 34 to 235 s each on 16 vCPUs (AMD EPYC, Intel Xeon).", "searches for saddles and their ends with a learned potential, and not DFT (133 atoms): 15 s on one shared H100.", "rev-vdW-DF2 force constants of an adsorbate by finite differences in our DFT code, 5 runs (133 atoms): 455 to 3,684 s each on 16 vCPUs (AMD EPYC, Intel Xeon)."]}